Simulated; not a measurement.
{"material": "ZnO with Na on 16.7% of the cation sites and Ga on 16.7% of the cation sites, stress-free", "wanted": "its permittivity, stiffness and piezoelectric constants", "series": ["ZnO with 8 Na on cation sites and 8 X on cation sites, in a cell of 48 formula units, stress-free: the element X changes", "ZnO with n Na on cation sites and n Ga on cation sites, in a cell of 48 formula units, stress-free: the number n changes"], "method": "Plane-wave PAW DFT in our DFT code, at 0 K, in a neutral periodic cell of 48 formula units, Zn32Na8Ga8O48, with a smooth cutoff centred at 570 eV (510 in HSE06). Structures were searched with the learned potential PET-MAD, and relaxed on the forces of r²SCAN+rVV10. The cations are in one fixed quasi-random arrangement. The cell's a and c are relaxed, and it keeps its hexagonal shape. Values in r²SCAN, PBEsol, LDA and HSE06 are each relaxed again in that functional, on its own lattice. Gaps are between the last filled and the first empty level on four k-points that include Γ, after a search for lower electronic states. Optical permittivities and Born charges are by perturbation theory, on k-points that our DFT code refines. The ions' harmonic response, the stiffness and the Berry phases are by finite differences on a shifted 2×2×2 k-mesh, and in HSE06 on those four points.", "definitions": "Permittivities are relative and at fixed strain, stiffnesses are at fixed field, and piezoelectric constants are the proper ones. All are those of one domain, with no part from moving walls, hopping defects or a change of phase. Axis 3 is c, from a cation to the anion that it bonds along c, and the tensors are averaged about it. d33f = e33/C33 and e31f = e31 − e33·C13/C33 are a clamped film's, kt² = e33²/(e33² + ε₀·ε33·C33), and the sound speed is the longitudinal one at open circuit. The effective polar frequency is that at which one vibration with all the Born charges' strength would give the ions' part of the permittivity. The shifts are means along axis 3, for a field or a strain along it, and linearity is tested only there. Coordinations are Hoppe's effective ones.", "known_errors": ["Mean errors of r²SCAN+rVV10 against measurements at room temperature, with marks that were set beforehand: undoped wurtzites' stiffness, 5% on 15 values (mark 10%); undoped wurtzites' piezoelectric constants, 17% on 6 values (mark 20%); undoped wurtzites' static permittivity, 8% on 5 values (mark 15%); d33 in wurtzite alloys other than AlScN, 57% on 4 values (mark 30%), which misses; their gain in d33, 37% on 6 changes with doping (mark 50%); wurtzites' optical permittivity, 12% on 11 values (mark 10%) and 37% on 5 changes with doping (mark 50%), which misses.", "For ZnO and its alloys alone, the sizes were off by these amounts: static permittivity +12 to +18% (2 values); constants e +9 to +43% (3 values); constants d +71 to +122% (2 values); stiffness −19 to +14% (5 values); optical permittivity +13 to +20% (7 values).", "Most alloys' measured values are films' or resonators', and laboratories differ by up to about half, so that error may not all be the method's. Strained films, GaN's piezoelectric constants and hosts other than AlN, GaN and ZnO weren't checked against measurements.", "Against denser k-meshes, in three alloys, the semilocal permittivities, stiffnesses and e33 moved by 0.2% at most, and the shears' e by under 2%.", "In 8 polar cells VASP, along our DFT code's patterns of shifts, differed on average by 12.6% in the ions' part of ε33, 1.2% in e33 and 0.3% in C33.", "In 12 nitride alloys, the standard deviation between two or three quasi-random arrangements was 0 to 8% in e33, 1 to 12% in d33f and 0 to 5% in ε33."], "doubts": ["Some of these results are doubtful; see the notes after them."], "phases": {"wurtzite": {"static_permittivity_33": {"r²SCAN+rVV10": 9.32, "r²SCAN": 9.44, "LDA": 10.03, "HSE06": 8.98}, "static_permittivity_11": {"r²SCAN+rVV10": 8.96, "r²SCAN": 9.1, "LDA": 9.68, "HSE06": 8.55}, "optical_permittivity_33": {"r²SCAN+rVV10": 4.17, "r²SCAN": 4.11, "LDA": 4.95, "HSE06": 3.52}, "optical_permittivity_11": {"r²SCAN+rVV10": 4.09, "r²SCAN": 4.03, "LDA": 4.88, "HSE06": 3.47}, "e33_C_per_m2": {"r²SCAN+rVV10": 1.22, "r²SCAN": 1.13, "LDA": 1.2, "HSE06": 0.99}, "e31_C_per_m2": {"r²SCAN+rVV10": -0.57, "r²SCAN": -0.53, "LDA": -0.58, "HSE06": -0.46}, "e15_C_per_m2": {"r²SCAN+rVV10": -0.47, "r²SCAN": -0.43, "LDA": -0.47, "HSE06": -0.36}, "d33_pm_per_V": {"r²SCAN+rVV10": 15.3, "r²SCAN": 13.6, "LDA": 14.1, "HSE06": 11.1}, "d31_pm_per_V": {"r²SCAN+rVV10": -7.2, "r²SCAN": -6.4, "LDA": -6.7, "HSE06": -5.2}, "d15_pm_per_V": {"r²SCAN+rVV10": -13.7, "r²SCAN": -12.2, "LDA": -13.6, "HSE06": -9.4}, "d33f_pm_per_V": {"r²SCAN+rVV10": 7.34, "r²SCAN": 6.86, "LDA": 6.81, "HSE06": 6.08}, "e31f_C_per_m2": {"r²SCAN+rVV10": -1.25, "r²SCAN": -1.12, "LDA": -1.24, "HSE06": -0.94}, "thickness_coupling_kt2_percent": {"r²SCAN+rVV10": 9.8, "r²SCAN": 8.5, "LDA": 8.5, "HSE06": 7.0}, "C33_GPa": {"r²SCAN+rVV10": 166, "r²SCAN": 164, "LDA": 177, "HSE06": 162}, "C11_GPa": {"r²SCAN+rVV10": 173, "r²SCAN": 170, "LDA": 181, "HSE06": 169}, "C12_GPa": {"r²SCAN+rVV10": 105, "r²SCAN": 99, "LDA": 109, "HSE06": 91}, "C13_GPa": {"r²SCAN+rVV10": 93, "r²SCAN": 87, "LDA": 97, "HSE06": 79}, "C44_GPa": {"r²SCAN+rVV10": 34, "r²SCAN": 35, "LDA": 35, "HSE06": 39}, "sound_speed_along_c_km_per_s": {"r²SCAN+rVV10": 5.98, "r²SCAN": 5.94, "LDA": 6.04, "HSE06": 5.89}, "gap_eV": {"r²SCAN+rVV10": 0.69, "r²SCAN": 0.72, "PBEsol": 0.27, "LDA": 0.32, "HSE06": 1.86}, "lattice_constants_A": {"r²SCAN+rVV10": [3.274, 5.221], "r²SCAN": [3.285, 5.242], "PBEsol": [3.281, 5.25], "LDA": [3.237, 5.181], "HSE06": [3.298, 5.259]}, "no_value": {"PBEsol": "Its gap is under 0.3 eV, so no response was calculated."}, "what_explains_them_in_r²SCAN+rVV10": {"c_over_a": 1.595, "mean_u": 0.382, "least_and_most_buckling_of_a_column_A": [0.37, 0.73], "volume_per_cation_site_A3": 24.23, "density_g_per_cm3": 5.142, "by_element": {"Zn": {"coordination": 3.8, "bond_A": 1.961, "bader_charge_e": 1.28, "born_charge_11_33_e": [2.05, 2.09], "shift_against_O_pm_per_MV_per_cm": 0.37, "shift_against_O_pm_per_percent_of_strain": 1.22}, "Na": {"coordination": 3.9, "bond_A": 2.192, "bader_charge_e": 0.86, "born_charge_11_33_e": [0.99, 1.05], "shift_against_O_pm_per_MV_per_cm": 0.22, "shift_against_O_pm_per_percent_of_strain": 2.24}, "Ga": {"coordination": 3.9, "bond_A": 1.862, "bader_charge_e": 1.9, "born_charge_11_33_e": [2.75, 2.8], "shift_against_O_pm_per_MV_per_cm": 0.32, "shift_against_O_pm_per_percent_of_strain": 0.92}, "O": {"coordination": 3.6, "bond_A": 1.952, "bader_charge_e": -1.31, "born_charge_11_33_e": [-1.99, -2.03]}}, "largest_shear_stress_that_the_held_shape_leaves_GPa": 0.4, "effective_polar_frequency_11_33_per_cm": [367, 364], "ions'_part_of_the_permittivity_33": {"linear": 5.14, "between fields of ±1 MV/cm": 5.14}, "with_the_ions_clamped": {"e33_C_per_m2": -0.51, "C33_GPa": 290}, "ions'_part_of_e33_C_per_m2": {"linear": 1.72, "between strains of ±0.5%": 1.72}}}}, "changes": {"from": "ZnO, stress-free", "the wurtzite phase's static permittivity along c": {"r²SCAN+rVV10": -0.2, "r²SCAN": -0.21, "LDA": -0.08, "HSE06": -0.06, "methods_agree_on_the_sign": "yes"}, "the wurtzite phase's e33, in C/m²": {"r²SCAN+rVV10": -0.11, "r²SCAN": -0.13, "LDA": -0.12, "HSE06": -0.17, "methods_agree_on_the_sign": "yes"}, "the wurtzite phase's d33 with its plane clamped, in pm/V": {"r²SCAN+rVV10": 1.39, "r²SCAN": 1.15, "LDA": 1.3, "HSE06": 0.78, "methods_agree_on_the_sign": "yes"}, "the wurtzite phase's thickness coupling kt², in %": {"r²SCAN+rVV10": 1.2, "r²SCAN": 0.7, "LDA": 1.0, "HSE06": -0.1, "methods_agree_on_the_sign": "too close to tell"}, "the wurtzite phase's C33, in GPa": {"r²SCAN+rVV10": -57, "r²SCAN": -57, "LDA": -62, "HSE06": -57, "methods_agree_on_the_sign": "yes"}}, "r²SCAN+rVV10_structure_of_the_wurtzite_phase": {"cell_A": [[9.822, 0.0, 0.0], [0.0, 11.341, 0.0], [0.0, 0.0, 10.442]], "fractional_positions": {"Zn": "0.9971 0.9990 0.9984; 0.1711 0.2450 0.9981; 0.0019 0.1601 0.2489; 0.9998 0.9994 0.4985; 0.1674 0.2521 0.5014; 0.0033 0.1632 0.7482; 0.1683 0.4162 0.7462; 0.9917 0.6676 0.2535; 0.1664 0.9232 0.2470; 0.9987 0.4974 0.5122; 0.9955 0.6667 0.7498; 0.1631 0.9148 0.7489; 0.3306 0.1616 0.2455; 0.4960 0.4138 0.2528; 0.4989 0.2492 0.5018; 0.3306 0.4976 0.0079; 0.5039 0.7428 0.9944; 0.5051 0.9243 0.2443; 0.5157 0.7597 0.5049; 0.5031 0.9120 0.7532; 0.8399 0.2453 0.9956; 0.6689 0.1649 0.2508; 0.6652 0.0031 0.4995; 0.8356 0.2434 0.5045; 0.6642 0.1688 0.7451; 0.8350 0.4104 0.7476; 0.6713 0.4942 0.0000; 0.8283 0.9186 0.2544; 0.6651 0.4968 0.5078; 0.8306 0.7539 0.5062; 0.6737 0.6666 0.7542; 0.8332 0.9235 0.7471", "Na": "0.1634 0.4084 0.2470; 0.3297 0.0003 0.9823; 0.3342 0.0019 0.4946; 0.3382 0.1651 0.7408; 0.5031 0.4280 0.7576; 0.3359 0.6824 0.7566; 0.6615 0.0095 0.9898; 0.8281 0.7583 0.9931", "Ga": "0.0008 0.4976 0.9985; 0.1670 0.7443 0.0036; 0.1555 0.7489 0.4999; 0.5019 0.2574 0.0037; 0.3345 0.6652 0.2504; 0.3258 0.4984 0.5056; 0.8337 0.4154 0.2520; 0.6679 0.6645 0.2559", "O": "0.9961 0.9937 0.1905; 0.1627 0.2300 0.1819; 0.0007 0.1660 0.4370; 0.1672 0.4264 0.4527; 0.0035 0.0017 0.6841; 0.1499 0.2589 0.6857; 0.0044 0.1680 0.9400; 0.1591 0.4210 0.9500; 0.9754 0.5046 0.1792; 0.1709 0.7382 0.1902; 0.0015 0.6635 0.4414; 0.1479 0.8957 0.4305; 0.9984 0.5013 0.6989; 0.1465 0.7516 0.6730; 0.0198 0.6524 0.9460; 0.1468 0.8910 0.9420; 0.3340 0.9938 0.2016; 0.5059 0.2531 0.1872; 0.3334 0.1918 0.4280; 0.4893 0.4350 0.4406; 0.3318 0.9765 0.7036; 0.5200 0.2563 0.6775; 0.3469 0.1912 0.9509; 0.4990 0.4181 0.9741; 0.3438 0.5123 0.1992; 0.5021 0.7341 0.2042; 0.3152 0.6637 0.4337; 0.5196 0.9080 0.4275; 0.3181 0.5054 0.6773; 0.5239 0.7498 0.6813; 0.3239 0.6642 0.9708; 0.5021 0.8942 0.9364; 0.6711 0.0040 0.1992; 0.8347 0.2623 0.1912; 0.6702 0.1720 0.4366; 0.8367 0.4167 0.4300; 0.6669 0.0038 0.6871; 0.8380 0.2484 0.6910; 0.6623 0.2001 0.9380; 0.8455 0.4199 0.9456; 0.6758 0.5020 0.2035; 0.8216 0.7450 0.2084; 0.6716 0.6604 0.4330; 0.8340 0.9155 0.4436; 0.6925 0.5081 0.6853; 0.8373 0.7529 0.6922; 0.6551 0.6488 0.9405; 0.8443 0.9326 0.9255"}}, "notes_on_the_results": {"doubts": ["In LDA the wurtzite phase's gap is under 0.6 eV, where a functional's error in the gap can weigh heavily on the responses."]}, "run_times": ["one phase's search with PET-MAD, and its r²SCAN+rVV10 relaxations in our DFT code, 2 runs (96 atoms): 226 to 300 s each on 8 vCPUs (Intel Xeon).", "r²SCAN+rVV10 relaxations and responses to fields and strains, for 1 phase, in our DFT code (96 atoms): 10,361 s on 16 vCPUs (Intel Xeon).", "the phases relaxed again in r²SCAN, in our DFT code, with steps from PET-MAD (96 atoms): 42 s on 8 vCPUs (AMD EPYC).", "r²SCAN relaxations and responses to fields and strains, for 1 phase, in our DFT code (96 atoms): 5,757 s on 16 vCPUs (Intel Xeon).", "the phases relaxed again in PBEsol, in our DFT code, with steps from PET-MAD (96 atoms): 36 s on 8 vCPUs (AMD EPYC).", "PBEsol relaxations and responses to fields and strains, for 1 phase, in our DFT code (96 atoms): 64 s on 16 vCPUs (AMD EPYC).", "the phases relaxed again in LDA, in our DFT code, with steps from PET-MAD (96 atoms): 42 s on 8 vCPUs (AMD EPYC).", "LDA relaxations and responses to fields and strains, for 1 phase, in our DFT code (96 atoms): 2,927 s on 16 vCPUs (Intel Xeon).", "HSE06 relaxations and responses to fields and strains, for 1 phase, in our DFT code (96 atoms): 15,416 s on 16 vCPUs (Intel Xeon)."]}